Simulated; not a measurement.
{"molecule": "Al(vinyl)", "what": "The cross section and rate for the ionisation of vinylaluminium by electrons, with its polarisability, in the gas", "formula": "C2H3Al", "ligands": {"vinyl": "vinyl"}, "about": "Each species is calculated as one molecule in vacuum, in its lowest form found. Molecules are chosen to fill series, and some have never been made.", "series": ["The ions of M(vinyl), in the gas", "The ions of AlX, in the gas", "The ions of AlHₙ(vinyl), in the gas", "The ions of AlMeₙ(vinyl), in the gas", "The ions of Al(vinyl)ₙ, in the gas", "The ions of Al(vinyl)Clₙ, in the gas"], "method": {"structure": "The lowest form found of the neutral, a singlet, from starts that the learned potential OrbMol-v2 proposed. It was relaxed in ωB97X-D3(BJ), in PySCF.", "cross_section": "The binary-encounter-Bethe (BEB) model of Kim and Rudd (Phys. Rev. A 50, 3954), a formula with no fitted constant, on the binding and kinetic energies of Hartree–Fock orbitals from PySCF 2.15.1. Those are in def2-TZVP. The level with the largest share (95%) of the orbital that ωB97X-D3(BJ)'s ion lacks is moved to ωB97M-V's vertical ionisation energy, as is any that lies above that, and the others keep Hartree–Fock's energies, which are often too deep. The rates depend strongly on those levels, so they're rougher than the peak. It's the total over all the ions that a collision gives, but leaves out excitation followed by autoionisation. Orbitals of like energies are listed together. Atoms beyond Ne have that basis uncontracted, and SBKJC core potentials, after Huo and Kim (Chem. Phys. Lett. 319, 576). Ionisation from those cores is left out.", "on_G₀W₀'s_levels": "The same sum, on ωB97X-D3(BJ)'s orbitals in that basis, with their binding energies from PySCF's G₀W₀ (density-fitted, by analytic continuation), and with no level moved. Each estimates a band of the photoelectron spectrum, without spin–orbit coupling, though beyond about 20 eV a real band often breaks up into satellites. Levels that DFT puts deeper than 40 eV only keep DFT's energies, and are marked so. A level's make-up is Löwdin's, in the free atoms' orbitals.", "dipole_and_polarisability": "ωB97M-V without its VV10 term, in PySCF, with all electrons in x2c-TZVPPall and diffuse functions. The polarisability is the electronic part alone, from the dipole in small static fields."}, "checks_against_measurements": ["On 13 measured peak cross sections of main-group molecules (etchants, CO2 and halides of Si, Ga, Ge and Sn), BEB on Hartree–Fock's levels is off by a mean of 1.54 Å² (20.6%), and it misses the limits that were set beforehand (20% in values, 50% in their differences, and 85% of those with the right sign). Its mean signed error is -9.8%, and its largest is 3.71 Å². Its differences between related molecules are 38% off, and 10 of the 11 that are clearly not zero have the right sign. On those 13, BEB on G₀W₀'s levels is off by 22.7%, and misses the limits too. On 7 more (alcohols, oxides of nitrogen and C2H2), which are too few to judge, the two are off by 12.5% and 20.6%, or 16.1% and 19.5% with a rough value for SiMe4.", "The rates, and the cross sections away from the peak, aren't checked.", "On 240 measured photoelectron bands up to 20 eV, of 50 small closed-shell molecules with no metal (matched in order), G₀W₀ is off by a mean of 0.24 eV (1.6%) and at most 1.0 eV, which passes the limit of 3% that was set beforehand. On 58 measured first bands of closed shells, many with heavy atoms, G₀W₀ is off by a mean of 0.15 eV (1.3%) and at most 0.5 eV, which passes the limit of 3% that was set beforehand. Radicals' aren't checked.", "On 16 measured polarisabilities (of hydrides, halides, three metallocenes and OsO4), ωB97M-V is off by a mean of 0.31 Å³ (3.6%), which passes the limit of 6% that was set beforehand, as do its trends. It had no case like this one, so this counts as unchecked."], "vertical_ionisation_energy_eV": {"ωB97M-V": 7.92, "PBE0-D3(BJ)": 7.81, "r²SCAN-D4": 7.71, "B2GP-PLYP-D3(BJ)": 7.85, "CCSD(T)": 8.02}, "Hartree–Fock_orbitals_[binding_eV,kinetic_eV,electrons]": [[7.8, 12.9, 2, "moved to the ionisation energy"], [10.3, 24.2, 2], [12.4, 23.4, 2], [15.2, 32.4, 2], [17.3, 24.7, 2], [20.9, 33.1, 2], [28.0, 40.0, 2], [305.4, 435.9, 4]], "BEB_cross_section_Å²": {"8 eV": 0.0288, "10 eV": 0.792, "12 eV": 1.7, "15 eV": 3.1, "20 eV": 5.07, "30 eV": 7.44, "50 eV": 8.85, "70 eV": 8.79, "100 eV": 8.13, "200 eV": 6.02, "500 eV": 3.36, "1000 eV": 2.0}, "its_peak": {"eV": 57, "Å²": 8.9}, "BEB_rate_coefficient_for_Maxwellian_electrons_m³_per_s": {"kT = 2 eV": {"value": 8.8e-16, "with_the_methods'_highest_and_lowest_ionisation_energies": [8.3e-16, 1e-15]}, "kT = 3 eV": {"value": 4.8e-15, "with_the_methods'_highest_and_lowest_ionisation_energies": [4.6e-15, 5.2e-15]}, "kT = 5 eV": {"value": 2.2e-14, "with_the_methods'_highest_and_lowest_ionisation_energies": [2.1e-14, 2.3e-14]}, "kT = 10 eV": {"value": 8.4e-14, "with_the_methods'_highest_and_lowest_ionisation_energies": [8.2e-14, 8.7e-14]}}, "on_G₀W₀'s_levels": {"G₀W₀_levels_[binding_eV,kinetic_eV,electrons,make-up]": [[8.1, 15.6, 2, "46% Al 3s, 28% Al 3p"], [10.4, 26.1, 2, "95% C 2p"], [11.8, 21.9, 2, "45% C 2p, 31% Al 3s"], [14.0, 32.7, 2, "65% C 2p, 25% H 1s"], [16.0, 24.6, 2, "69% C 2p, 24% H 1s"], [18.8, 34.0, 2, "32% C 2s, 32% H 1s"], [24.1, 40.5, 2, "64% C 2s"], [279.3, 435.4, 4, "99% C 1s", "DFT's"]], "BEB_cross_section_Å²": {"10 eV": 0.636, "12 eV": 1.47, "15 eV": 2.93, "20 eV": 5.06, "30 eV": 7.65, "50 eV": 9.18, "70 eV": 9.15, "100 eV": 8.48, "200 eV": 6.3, "500 eV": 3.52, "1000 eV": 2.09}, "its_peak": {"eV": 58, "Å²": 9.25}, "BEB_rate_coefficient_for_Maxwellian_electrons_m³_per_s": {"kT = 2 eV": 7.6e-16, "kT = 3 eV": 4.3e-15, "kT = 5 eV": 2.1e-14, "kT = 10 eV": 8.4e-14}, "agreement": "Its first level, at 8.09 eV, is 2% above ωB97M-V's vertical ionisation energy. Its peak is 4% above that on Hartree–Fock's levels, and its rate at kT = 3 eV is 9% below theirs."}, "in_ωB97M-V": {"dipole_moment_D": 0.67, "mean_polarisability_Å³": 10.1}, "atoms_in_ωB97X-D3(BJ)_Å": "Al 0.000 0.000 0.000; C 1.724 -1.779 1.078; C 0.486 -1.832 0.571; H 2.285 -0.838 1.123; H 2.265 -2.635 1.480; H -0.008 -2.802 0.560", "run_times": ["ωB97X-D3(BJ) relaxations of a neutral species, with its vibrations, and its single points in four functionals and with spin–orbit coupling, and its ions at that structure, its Hartree–Fock orbitals and its dipole in small fields, in PySCF (6 atoms): 166 s on 4 vCPUs (AMD EPYC).", "ωB97X-D3(BJ) single points of a neutral and its cation, with the neutral's Hartree–Fock orbitals and G0W0 levels, in PySCF (6 atoms): 27 s on 4 vCPUs (Intel Xeon)."]}